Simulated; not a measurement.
{"formula": "Ag3Ga2Sn", "space_group": "Cmcm", "property": "optical response and colour of a metal", "method": {"name": "r²SCAN", "program": "dft", "known_error": "In our tests on 21 metals, its reflectance near 633 nm missed the measured one by 4 percentage points in the median, but by 19 to 28 in copper, TiN and AuAl₂, and in an earlier test by 38 in VN."}, "notes": ["The spectrum is that of independent particles, without local fields or spin–orbit coupling. The free electrons' damping isn't calculated, but taken as 0.1 eV. The transitions between bands are smeared by 0.1 eV, and their lifetimes, which would smooth peaks and dips, are left out.", "A reflectance is a flat surface's at normal incidence, and the colour is that of its mirror reflection in daylight. They and ε are means over polarisations. The film is free-standing and has that mean ε, and the sunlight is AM1.5G. The sphere is far smaller than the wavelength, and a value for a range is a mean over photon energy.", "r²SCAN puts the filled d bands of Ag too high, so any transitions from them begin too low, in a true metal by some tenths of an eV.", "The lowest plasmon is taken as the first energy at which ε₁ rises through zero with an ε₂ under 2, or under 5 if that zero is sharp. The strongest peak of energy loss can lie far higher. Over 8 eV ε₁ often grazes zero, so the plasmon can be many eV wide, and another zero could have counted. Its energy hasn't been tested against measurement.", "The remaining notes are on the crystal's structure and ground state.", "r²SCAN puts grey tin, the reference for Sn, about 0.1 eV per atom too far below white tin, the metal (against the real difference in Mehl et al., arXiv:2010.07168). So a metal's formation energy can be about 0.1 eV too high for each Sn atom, as our fit to measured intermetallics also finds, with a wide scatter. That changes its energy above the hull only where elemental Sn is a competing phase."], "values": {"unscreened_plasma_energy_of_free_electrons_eV": 6.76, "least_unscreened_plasma_energy_over_polarisations_eV": 6.28, "polarisation_of_plasmon_and_onset": "along c", "lowest_plasmon_eV": 11.62, "interband_onset_eV": null, "reflectance_percent": {"450 nm": 71, "550 nm": 76, "633 nm": 79, "650 nm": 78}, "permittivity_at_633_nm": {"ε1": -24, "ε2": 21}, "interband_ε2": {"0.5 eV": 82, "0.75 eV": 48, "1 eV": 47, "1.25 eV": 46, "1.5 eV": 31, "2 eV": 19, "3 eV": 9.2, "5 eV": 3.7}, "plasmonic_quality_−ε1/ε2_at_633_nm": 1.1, "colour_CIELAB": {"L*": 90, "a*": 1, "b*": 3, "C*": 4}, "sunlight_absorbed_by_an_opaque_piece_percent": 22, "daylight_through_a_10_nm_film_percent": 20, "width_of_hyperbolic_range_eV": 0.0, "absorption_of_a_small_sphere_in_water_um2_per_um3": {"400 to 700 nm": 11, "700 to 1350 nm": 2.4}, "mean_interband_ε2_from_800_to_2500_nm": 48}, "structure": {"cell": {"a": 9.991, "b": 8.382, "c": 5.565}, "sites": [["Ag", "4a", 0, 0, 0], ["Ag", "8e", 0.3041, 0, 0], ["Ga", "8g", 0.1568, 0.2253, 0.25], ["Sn", "4c", 0, 0.7, 0.25]], "relaxed_in": "r²SCAN", "starting_structure": "a calculated one from the Alexandria database"}, "ground_state": {"method": "r²SCAN", "program": "dft", "energy_above_hull_meV_per_atom": 99, "magnetic_order": "none"}, "notes_on_the_results": {"notes": ["The free electrons' plasma energy is 6.76 eV (6.7 along a, 6.3 along b and 7.2 along c). The plasmon is given for light polarised along c, where the crystal conducts best. With the transitions between bands, the lowest plasmon lies at 11.62 eV, where that polarisation's ε₁ rises through zero and ε₂, with the free electrons' part, is 1.1.", "For light polarised along c, the ε₂ of the transitions between bands is already over 1 at 0.3 eV, the lowest energy that is looked at, so no onset is given. A clear window, in which it stays under 1 just above the plasmon, is looked for only where the plasmon lies under 5 eV.", "At 633 nm, depending on the polarisation, it reflects 78% along a, 75% along b and 82% along c, a contrast of 7 points.", "The absorption of a small sphere of it in water has no strong, clear peak between 0.5 and 5 eV, but rises to 149 μm² per μm³ by 5 eV. The sphere's plasmon needs ε₁ near −3.5 and a small ε₂."]}, "run_times": {"this_property": ["r²SCAN single point with independent-particle optics (12 atoms, 288 k-points, 144-point k-mesh for the optics, 168 bands, k·p interpolation between the k-points): 3.9 min on 4 vCPUs (Intel Xeon)."]}}